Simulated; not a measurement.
{"formula": "ZnTi(SO4)3", "space_group": "R3c", "property": "effective masses", "method": {"name": "r²SCAN without spin–orbit coupling or phonons, as the bare bands' conductivity masses, averaged over each edge's carriers at 300 K", "program": "The DFT code and BoltzTraP2 26.3.1"}, "notes": ["A carrier's mass is the harmonic mean over directions.", "The distance to the next band is the least at one k-point, among the states within 0.1 eV of the edge.", "Coordinates of k are in the reciprocal axes of the conventional cell.", "The remaining notes are on the crystal's structure and ground state.", "The gap in r²SCAN is typically 20 to 30% too narrow, by our tests."], "caution": "Some of these results are doubtful; see the notes after them.", "structure": {"cell": {"a": 8.233, "c": 23.544}, "sites": [["Zn", "6a", 0, 0, 0.0058], ["Ti", "6a", 0, 0, 0.2018], ["S", "18b", -0.0035, 0.2861, 0.1033], ["O", "18b", 0.0785, 0.2272, 0.0591], ["O", "18b", 0.0653, 0.2146, 0.7492], ["O", "18b", 0.1208, 0.4772, 0.1209], ["O", "18b", 0.1785, 0.4498, 0.8199]], "relaxed_in": "r²SCAN", "starting_structure": "a calculated one from the Materials Project"}, "values": {"electron_mass_mₑ": 5.0, "electron_masses_by_direction_mₑ": {"in the ab plane": 5.2, "along c": 4.7}, "electron_density_of_states_mass_mₑ": 10, "effective_density_of_conduction_states_at_300_K_per_cm3": 8e+20, "conduction_bottom_at": "zone-boundary point k = (0, 0.5, 1)", "distance_to_the_next_conduction_band_eV": 0.0, "hole_mass_mₑ": 23, "hole_masses_by_direction_mₑ": {"in the ab plane": 46, "along c": 12}, "hole_density_of_states_mass_mₑ": 28, "effective_density_of_valence_states_at_300_K_per_cm3": 3.7e+21, "valence_top_at": "near k = (0.43, 0, 0.47)", "distance_to_the_next_valence_band_eV": 0.0}, "ground_state": {"method": "r²SCAN", "program": "dft", "energy_above_hull_meV_per_atom": 0, "magnetic_order": "none"}, "notes_on_the_results": {"notes": ["The remaining notes are on the crystal's structure and ground state.", "The crystal's relaxation moved far from the starting structure."], "on_the_method": {"known_error": "We have no test on bands as narrow as its electrons' and holes', whose masses depend strongly on the functional, and whose real carriers often hop as small polarons."}}, "run_times": {"this_property": ["r²SCAN single point with band energies, 5 runs (34 atoms, 25 k-points): from 14 s (bands at 19 k-points) to 2.0 min (bands at 320 k-points) on 16 vCPUs (AMD EPYC), summing to 5.7 min.", "r²SCAN single point with band energies (34 atoms, 25 k-points, bands at 1 k-point): 18 s on 4 vCPUs (AMD EPYC).", "BoltzTraP2, band interpolation and Boltzmann transport (34 atoms, 16 bands, 199 irreducible k-points): 7 s on 4 vCPUs (AMD EPYC).", "Together these used 93 vCPU-minutes."]}}